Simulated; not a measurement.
{"formula": "AgBiF4", "space_group": "P4/mmm", "property": "shifts of the vibrations at Γ with pressure", "method": {"name": "harmonic modes at Γ, from force constants by perturbation theory in r²SCAN, in cells with 2% less and more volume, with the shape and atoms relaxed", "program": "The DFT code, with our own scripts for the modes and their slopes", "known_error": "In our tests on 14 insulators without moments, half of 62 measured slopes, all under 10 cm⁻¹ per GPa, were met within 0.4, and nine in ten within 1.1."}, "notes": ["A Grüneisen parameter is −d ln ν/d ln V, and a slope is that times the frequency over the bulk modulus, both at zero pressure and 0 K.", "In our tests, two codes' Grüneisen parameters differed by up to 0.15 for lines above 170 cm⁻¹, and mostly by up to 0.4 for those from 90 to 150, and none under 90 was compared. For a line near 90 cm⁻¹ that pressure softens fast, they were −5.9 and −4.4.", "Polar modes are taken at their transverse frequencies.", "The vibrations are calculated without spin–orbit coupling, which can shift them with such heavy atoms.", "The remaining notes are on the crystal's structure and ground state.", "r²SCAN puts Cu's and Ag's filled d levels too high, so such a compound's gap is typically 1 to 2 eV too narrow, and can close.", "With spin–orbit coupling a gap in r²SCAN is usually too narrow, so it needn't be nearer the real one than the gap without."], "values": {"highest_mode_slope_cm-1_per_GPa": 4.2, "highest_mode_gruneisen_parameter": 0.89, "least_gruneisen_parameter_of_modes_from_50_cm-1": 0.89, "modes": [{"frequency_cm-1": 57, "symmetry": "Eu", "allowed_in": "infrared", "gruneisen_parameter": 11.9, "slope_cm-1_per_GPa": 8.6, "kinetic_energy_and_motion": "Bi 46%, Ag 35%, F 20%"}, {"frequency_cm-1": 98, "symmetry": "Eu", "allowed_in": "infrared", "gruneisen_parameter": 6.3, "slope_cm-1_per_GPa": 7.7, "kinetic_energy_and_motion": "F 64%, Ag 36%; stretches Bi–F"}, {"frequency_cm-1": 126, "symmetry": "A2u", "allowed_in": "infrared", "gruneisen_parameter": 3.3, "slope_cm-1_per_GPa": 5.3, "kinetic_energy_and_motion": "Ag 72%, Bi 16%"}, {"frequency_cm-1": 135, "symmetry": "Eg", "allowed_in": "Raman", "gruneisen_parameter": 3.1, "slope_cm-1_per_GPa": 5.3, "kinetic_energy_and_motion": "F 100%"}, {"frequency_cm-1": 162, "symmetry": "B2u", "allowed_in": "neither Raman nor infrared", "gruneisen_parameter": 2.8, "slope_cm-1_per_GPa": 5.8, "kinetic_energy_and_motion": "F 100%"}, {"frequency_cm-1": 226, "symmetry": "Eu", "allowed_in": "infrared", "gruneisen_parameter": 1.65, "slope_cm-1_per_GPa": 4.7, "kinetic_energy_and_motion": "F 97%"}, {"frequency_cm-1": 236, "symmetry": "A2u", "allowed_in": "infrared", "gruneisen_parameter": 1.19, "slope_cm-1_per_GPa": 3.5, "kinetic_energy_and_motion": "F 69%, Bi 30%; stretches Bi–F"}, {"frequency_cm-1": 298, "symmetry": "B1g", "allowed_in": "Raman", "gruneisen_parameter": 1.14, "slope_cm-1_per_GPa": 4.3, "kinetic_energy_and_motion": "F 100%"}, {"frequency_cm-1": 301, "symmetry": "Eg", "allowed_in": "Raman", "gruneisen_parameter": 1.33, "slope_cm-1_per_GPa": 5.0, "kinetic_energy_and_motion": "F 100%; stretches Bi–F"}, {"frequency_cm-1": 372, "symmetry": "A1g", "allowed_in": "Raman", "gruneisen_parameter": 0.89, "slope_cm-1_per_GPa": 4.2, "kinetic_energy_and_motion": "F 100%"}], "bulk_modulus_GPa": 79, "percent_change_of_axes_for_1_percent_of_volume": {"a": 0.25, "c": 0.51}}, "structure": {"cell": {"a": 3.957, "c": 5.816}, "sites": [["Ag", "1a", 0, 0, 0], ["Bi", "1d", 0.5, 0.5, 0.5], ["F", "4i", 0, 0.5, 0.2734]], "relaxed_in": "r²SCAN", "starting_structure": "a calculated one, made by putting other elements into a structure from the Materials Project or the Crystallography Open Database and relaxing it with the learned potential PET-OMat"}, "ground_state": {"method": "r²SCAN", "program": "dft", "energy_above_hull_meV_per_atom": 19, "magnetic_order": "none"}, "notes_on_the_results": {"notes": ["A separate calculation of its harmonic spectrum, by frozen waves, found no imaginary mode at its own wavevectors."]}, "run_times": {"this_property": ["r²SCAN relaxation in a fixed cell, 5 runs (6 atoms, 392 k-points): from 8 s (1 step) to 18 s (3 steps) on 4 vCPUs (AMD EPYC), summing to 53 s.", "r²SCAN DFPT Γ-point phonons with their ground state, 3 runs (6 atoms, 150 k-points): 37 to 40 s each on 4 vCPUs (Intel Xeon), summing to 1.9 min.", "Together these used 11 vCPU-minutes."]}}